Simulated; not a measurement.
{"formula": "ScRh3Al2", "space_group": "P4/mmm", "property": "plasma frequency and Fermi velocity", "method": {"name": "r²SCAN", "program": "The DFT code and BoltzTraP2 26.3.1", "known_error": "In our tests on 28 metals, its plasma frequencies missed the measured ones by 13% in the median and were mostly too high, most of all in the magnets Fe and FeSn, at 1.7 and 2.6 times the measured."}, "notes": ["BoltzTraP2 interpolated the bands from 10106 irreducible k-points. The sums over the Fermi surface are at 300 K, without spin–orbit coupling. The plasma frequency is Drude's, unscreened. All electrons are taken to have one mean free path λ, which isn't calculated. Correlations that make electrons heavier are left out."], "caution": "The crystal's structure or ground state is in some doubt; see the notes after the results.", "values": {"plasma_frequency_eV": 3.66, "rms_fermi_velocity_1e5_m_per_s": 5.26, "resistivity_times_mean_free_path_1e-16_ohm_m2": 21.2, "lowest_plasma_frequency_eV": 3.14, "highest_plasma_frequency_eV": 3.89, "resistivity_times_mean_free_path_along_best_axis_1e-16_ohm_m2": 19.1, "resistivity_times_mean_free_path_along_worst_axis_1e-16_ohm_m2": 27.1}, "structure": {"cell": {"a": 3.056, "c": 9.178}, "sites": [["Sc", "1a", 0, 0, 0], ["Rh", "1d", 0.5, 0.5, 0.5], ["Rh", "2h", 0.5, 0.5, 0.1817], ["Al", "2g", 0, 0, 0.3386]], "relaxed_in": "r²SCAN", "starting_structure": "a calculated one from the Alexandria database"}, "ground_state": {"method": "r²SCAN", "program": "dft", "energy_above_hull_meV_per_atom": 52, "magnetic_order": "none"}, "notes_on_the_results": {"notes": ["The plasma frequency is 3.89 eV in the ab plane and 3.14 along c, with a root mean square of 3.66. On their own k-mesh, these sums have 0.26 states per eV and atom at the Fermi level.", "The resistivity times λ is 19.1 × 10⁻¹⁶ Ω m² in the ab plane and 27.1 along c, with a harmonic mean of 21.2.", "The remaining notes are on the crystal's structure and ground state.", "Another structure of this formula, one from Alexandria in space group P-3m1, lies 47 meV per atom below the crystal."]}, "run_times": {"this_property": ["r²SCAN single point with band energies, 7 runs (6 atoms, 486 k-points): from 9 s (bands at 98 k-points) to 33 s (bands at 320 k-points) on 4 vCPUs (Intel Xeon), summing to 2.4 min.", "r²SCAN single point with band energies, 9 runs (6 atoms, 486 k-points): from 8 s (bands at 528 k-points) to 15 s (bands at 2,021 k-points) on 16 vCPUs, summing to 1.8 min.", "BoltzTraP2, band interpolation and Boltzmann transport, 4 runs (6 atoms, 5 bands): from 8 s (98 irreducible k-points) to 20 s (1,397 irreducible k-points) on 4 vCPUs (AMD EPYC), summing to 48 s.", "BoltzTraP2, band interpolation and Boltzmann transport, 2 runs (6 atoms, 5 bands): 70 s (3,728 irreducible k-points) and 9.0 min (10,106 irreducible k-points) on 32 vCPUs (AMD EPYC).", "Together these used 6.1 vCPU-hours."]}}